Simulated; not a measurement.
{"formula": "La2Y2Ru", "space_group": "C2/m", "property": "Mössbauer parameters", "of": {"nucleus": "99Ru"}, "method": {"name": "r²SCAN", "program": "dft", "known_error": "In our tests its isomer shifts missed 11 measured ones by 0.06 mm/s on average, of a range of 1.9."}, "notes": ["The parameters are for atoms at rest. Velocities are for the γ ray of 89.4 keV. The coupling is eQVzz, for the excited level's tabulated quadrupole moment Q of +231 mb (Stone, IAEA, INDC(NDS)-0833, 2021).", "The hyperfine field rests on the calculated magnetic order, leaves out its orbital and dipolar parts, which can be as large, and isn't given as a value. In our tests on two oxides, with parallel spins, it was 0.9 and 2.9 times the measured one.", "The isomer shift is against Ru metal, from the density at the nucleus by a straight line that is fitted to the measured shifts of 11 sites. Four of those are complex ions, which we calculated in salts of our own choice. We haven't compared this nucleus's calculated couplings with measured ones.", "The gradients are those of the magnetic state, whose order, uneven filling of the orbitals or slight distortion can give a site a gradient or an asymmetry that the structure's symmetry forbids."], "caution": "The crystal's structure or ground state is in some doubt; see the notes after the results.", "structure": {"cell": {"a": 24.381, "b": 4.276, "c": 6.174, "beta": 91.12}, "sites": [["La", "4i", 0.0537, 0, 0.2608], ["La", "4i", 0.31, 0, 0.5478], ["Y", "4i", 0.1883, 0, 0.9751], ["Y", "4i", 0.4304, 0, 0.2276], ["Ru", "4i", 0.127, 0, 0.5897]], "relaxed_in": "r²SCAN", "starting_structure": "a calculated one from the Alexandria database"}, "values": {"sites": {"Ru": {"isomer_shift_mm_per_s": 0.33, "quadrupole_coupling_mm_per_s": -0.66, "Vzz_1e21_V_per_m2": -8.46, "asymmetry": 0.07, "Vzz_axis": "at 83° to its shortest bond (to La)", "contact_hyperfine_field_T": null}}}, "ground_state": {"method": "r²SCAN", "program": "dft", "energy_above_hull_meV_per_atom": 66, "magnetic_order": "ferromagnetic"}, "notes_on_the_results": {"notes": ["At Ru the calculation gives a contact hyperfine field of +4.6 T, counted as positive along the crystal's net spin moment.", "By Löwdin's projections, Ru's d orbitals hold 7.56 electrons, and dxy + dx²−y² − (dxz + dyz)/2 − dz² is −0.01, with z along the axis of Vzz. These counts move charge from anions to cations, so they compare only between sites with like neighbours, and to about 0.03 electron. A positive imbalance makes Vzz more positive, but uneven p orbitals, which aren't counted, often outweigh it.", "The remaining notes are on the crystal's structure and ground state.", "DFT often gives a metal weak moments that the real one lacks, so this one's may not be real."]}, "run_times": {"this_property": ["r²SCAN single point with electric field gradients, 2 runs (10 atoms, spin-polarised): 93 s (630 k-points) and 2.3 min (1,280 k-points) on 16 vCPUs (AMD EPYC).", "r²SCAN single point (10 atoms, 336 k-points, spin-polarised): 51 s on 16 vCPUs (AMD EPYC).", "Together these used 76 vCPU-minutes."]}}